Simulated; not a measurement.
{"formula": "Ti3TaN", "space_group": "Pm-3m", "property": "plasma frequency and Fermi velocity", "method": {"name": "r²SCAN", "program": "The DFT code and BoltzTraP2 26.3.1", "known_error": "In our tests on 28 metals, its plasma frequencies missed the measured ones by 13% in the median and were mostly too high, most of all in the magnets Fe and FeSn, at 1.7 and 2.6 times the measured."}, "notes": ["BoltzTraP2 interpolated the bands from 110 irreducible k-points. The sums over the Fermi surface are at 300 K, without spin–orbit coupling. The plasma frequency is Drude's, unscreened. All electrons are taken to have one mean free path λ, which isn't calculated. Correlations that make electrons heavier are left out."], "values": {"plasma_frequency_eV": 4.37, "rms_fermi_velocity_1e5_m_per_s": 4.51, "resistivity_times_mean_free_path_1e-16_ohm_m2": 11.9}, "structure": {"cell": {"a": 4.164}, "sites": [["Ti", "3c", 0, 0.5, 0.5], ["Ta", "1a", 0, 0, 0], ["N", "1b", 0.5, 0.5, 0.5]], "relaxed_in": "r²SCAN", "starting_structure": "a calculated one from the Open Quantum Materials Database"}, "ground_state": {"method": "r²SCAN", "program": "dft", "energy_above_hull_meV_per_atom": 77, "magnetic_order": "none"}, "notes_on_the_results": {"notes": ["On their own k-mesh, these sums have 0.52 states per eV and atom at the Fermi level."]}, "run_times": {"this_property": ["r²SCAN single point with band energies, 3 runs (5 atoms, 686 k-points): from 6 s (bands at 56 k-points) to 13 s (bands at 320 k-points) on 4 vCPUs (AMD EPYC), summing to 26 s.", "BoltzTraP2, band interpolation and Boltzmann transport, 2 runs (5 atoms, 4 bands): 5 s (56 irreducible k-points) and 6 s (110 irreducible k-points) on 4 vCPUs (AMD EPYC).", "Together these used 2.5 vCPU-minutes."]}}